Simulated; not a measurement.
{"formula": "YB2C2", "space_group": "I4/mcm", "property": "plasma frequency and Fermi velocity", "method": {"name": "r²SCAN", "program": "The DFT code and BoltzTraP2 26.3.1", "known_error": "In our tests on 28 metals, its plasma frequencies missed the measured ones by 13% in the median and were mostly too high, most of all in the magnets Fe and FeSn, at 1.7 and 2.6 times the measured."}, "notes": ["BoltzTraP2 interpolated the bands from 9126 irreducible k-points. The sums over the Fermi surface are at 300 K, without spin–orbit coupling. The plasma frequency is Drude's, unscreened. All electrons are taken to have one mean free path λ, which isn't calculated. Correlations that make electrons heavier are left out."], "caution": "The crystal's structure or ground state is in some doubt; see the notes after the results.", "values": {"plasma_frequency_eV": 5.5, "rms_fermi_velocity_1e5_m_per_s": 8.35, "resistivity_times_mean_free_path_1e-16_ohm_m2": 14.5, "lowest_plasma_frequency_eV": 5.38, "highest_plasma_frequency_eV": 5.55, "resistivity_times_mean_free_path_along_best_axis_1e-16_ohm_m2": 14.3, "resistivity_times_mean_free_path_along_worst_axis_1e-16_ohm_m2": 14.6}, "structure": {"cell": {"a": 5.33, "c": 7.204}, "sites": [["Y", "4a", 0, 0, 0.25], ["B", "8h", 0.1366, 0.6366, 0], ["C", "8h", 0.3375, 0.8375, 0]], "relaxed_in": "r²SCAN", "starting_structure": "a calculated one from the Alexandria database"}, "ground_state": {"method": "r²SCAN", "program": "dft", "energy_above_hull_meV_per_atom": 13, "magnetic_order": "none"}, "notes_on_the_results": {"notes": ["The plasma frequency is 5.55 eV in the ab plane and 5.38 along c, with a root mean square of 5.50. On their own k-mesh, these sums have 0.17 states per eV and atom at the Fermi level.", "The resistivity times λ is 14.6 × 10⁻¹⁶ Ω m² in the ab plane and 14.3 along c, with a harmonic mean of 14.5.", "The remaining notes are on the crystal's structure and ground state.", "The crystal lies 13 meV per atom above another structure of this formula, one from the Materials Project in space group P4/mbm."]}, "run_times": {"this_property": ["r²SCAN single point with band energies, 2 runs (10 atoms, 432 k-points): 9 s (bands at 75 k-points) and 15 s (bands at 183 k-points) on 4 vCPUs (AMD EPYC).", "r²SCAN single point with band energies, 11 runs (10 atoms, 432 k-points): from 7 s (bands at 320 k-points) to 23 s (bands at 3,349 k-points) on 16 vCPUs (AMD EPYC), summing to 2.5 min.", "BoltzTraP2, band interpolation and Boltzmann transport, 4 runs (10 atoms, 2 bands): from 6 s (75 irreducible k-points) to 10 s (1,183 irreducible k-points) on 4 vCPUs (AMD EPYC), summing to 30 s.", "BoltzTraP2, band interpolation and Boltzmann transport, 2 runs (10 atoms, 2 bands): 59 s (3,349 irreducible k-points) and 7.5 min (9,126 irreducible k-points) on 32 vCPUs (AMD EPYC).", "Together these used 5.2 vCPU-hours."]}}